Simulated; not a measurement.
{"formula": "Y3AgAl8", "space_group": "R3m", "property": "plasma frequency and Fermi velocity", "method": {"name": "r²SCAN", "program": "The DFT code and BoltzTraP2 26.3.1", "known_error": "In our tests on 28 metals, its plasma frequencies missed the measured ones by 13% in the median and were mostly too high, most of all in the magnets Fe and FeSn, at 1.7 and 2.6 times the measured."}, "notes": ["BoltzTraP2 interpolated the bands from 663 irreducible k-points. The sums over the Fermi surface are at 300 K, without spin–orbit coupling. The plasma frequency is Drude's, unscreened. All electrons are taken to have one mean free path λ, which isn't calculated. Correlations that make electrons heavier are left out."], "structure": {"cell": {"a": 5.533, "c": 26.727}, "sites": [["Y", "3a", 0, 0, 0], ["Y", "3a", 0, 0, 0.1291], ["Y", "3a", 0, 0, 0.5092], ["Ag", "3a", 0, 0, 0.6424], ["Al", "3a", 0, 0, 0.3151], ["Al", "3a", 0, 0, 0.8155], ["Al", "9b", 0.1649, 0.8351, 0.3994], ["Al", "9b", 0.1678, 0.8322, 0.8982]], "relaxed_in": "r²SCAN", "starting_structure": "a calculated one from the Alexandria database"}, "values": {"plasma_frequency_eV": 3.01, "rms_fermi_velocity_1e5_m_per_s": 3.68, "resistivity_times_mean_free_path_1e-16_ohm_m2": 21.5, "lowest_plasma_frequency_eV": 2.41, "highest_plasma_frequency_eV": 3.28, "resistivity_times_mean_free_path_along_best_axis_1e-16_ohm_m2": 18.7, "resistivity_times_mean_free_path_along_worst_axis_1e-16_ohm_m2": 30.3}, "ground_state": {"method": "r²SCAN", "program": "dft", "energy_above_hull_meV_per_atom": 108, "magnetic_order": "none"}, "notes_on_the_results": {"notes": ["The plasma frequency is 3.28 eV in the ab plane and 2.41 along c, with a root mean square of 3.01. On their own k-mesh, these sums have 0.51 states per eV and atom at the Fermi level.", "The resistivity times λ is 18.7 × 10⁻¹⁶ Ω m² in the ab plane and 30.3 along c, with a harmonic mean of 21.5."]}, "run_times": {"this_property": ["r²SCAN single point with band energies (12 atoms, 196 k-points, bands at 42 k-points): 20 s on 4 vCPUs (Intel Xeon).", "r²SCAN single point with band energies, 6 runs (12 atoms, 196 k-points): from 7 s (bands at 98 k-points) to 44 s (bands at 663 k-points) on 16 vCPUs, summing to 2.6 min.", "BoltzTraP2, band interpolation and Boltzmann transport, 4 runs (12 atoms, 8 bands): from 3 s (42 irreducible k-points) to 5 s (663 irreducible k-points) on 4 vCPUs (AMD EPYC), summing to 15 s.", "Together these used 44 vCPU-minutes."]}}